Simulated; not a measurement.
{"formula": "BaHg2F6", "space_group": "P-31m", "property": "spin–orbit splittings at the band edges", "method": {"name": "r²SCAN with spin–orbit coupling", "program": "dft", "known_error": "In our tests on 11 semiconductors with no atom heavier than tellurium, r²SCAN's split-off energies were typically 5% under the measured ones (in Carrier and Wei, arXiv:cond-mat/0403409), while its gaps are usually too narrow, and its spin splittings have had only one test against measurement (Sakano et al., arXiv:1205.3005)."}, "notes": ["The bands, and so the gap, were made self-consistent with spin–orbit coupling, with no atom moved.", "The crystal has an inversion, which with time reversal keeps every level twofold, so no band's spins are split.", "Coordinates of k are in the reciprocal axes of the conventional cell.", "The remaining notes are on the crystal's structure and ground state.", "The gap of a halide in r²SCAN is typically 25 to 35% too narrow, by our tests.", "With spin–orbit coupling a gap in r²SCAN is usually too narrow, so it needn't be nearer the real one than the gap without."], "structure": {"cell": {"a": 6.069, "c": 5.43}, "sites": [["Ba", "1a", 0, 0, 0], ["Hg", "2d", "1/3", "2/3", 0.5], ["F", "6k", 0.3507, 0, 0.2789]], "relaxed_in": "r²SCAN", "starting_structure": "a calculated one from the Alexandria database"}, "values": {"r²SCAN_gap_without_the_coupling_eV": 2.8, "r²SCAN_gap_with_the_coupling_eV": 2.69, "valence_top_at": "near k = (0.67, −0.33, 0.13)", "conduction_bottom_at": "Γ", "valence_spin_splitting_meV": 0, "valence_spin_splitting_coefficient_α_eV_Å": 0, "conduction_spin_splitting_meV": 0, "conduction_spin_splitting_coefficient_α_eV_Å": 0}, "ground_state": {"method": "r²SCAN", "program": "dft", "energy_above_hull_meV_per_atom": 75, "magnetic_order": "none"}, "notes_on_the_results": {"notes": ["Without the coupling, neither edge is a threefold level that lies clear of the other bands, so no split-off energy is given."]}, "run_times": {"this_property": ["r²SCAN+SOC single point with band energies (9 atoms, 80 k-points, with a search for the band edges over many further k-points): 8 s on 16 vCPUs (Intel Xeon)."]}}